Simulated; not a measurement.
{"formula": "FrPaBr6", "space_group": "R-3m", "property": "spin–orbit splittings at the band edges", "method": {"name": "r²SCAN with spin–orbit coupling", "program": "dft", "known_error": "In our tests on 11 semiconductors with no atom heavier than tellurium, r²SCAN's split-off energies were typically 5% under the measured ones (in Carrier and Wei, arXiv:cond-mat/0403409), while its gaps are usually too narrow, and its spin splittings have had only one test against measurement (Sakano et al., arXiv:1205.3005)."}, "notes": ["The bands, and so the gap, were made self-consistent with spin–orbit coupling, with no atom moved.", "The crystal has an inversion, which with time reversal keeps every level twofold, so no band's spins are split.", "Coordinates of k are in the reciprocal axes of the conventional cell.", "The remaining notes are on the crystal's structure and ground state.", "Nearly all the compounds of Fr from which the hull is built are copies of like elements' compounds, so a missing competing phase is likelier than usual.", "Few compounds of Pa have been made, so a missing competing phase is likelier than usual.", "Where empty 5f levels set the gap, that in r²SCAN+rVV10 can be far narrower than a hybrid functional's, and we haven't tested it against measurement.", "With spin–orbit coupling a gap in r²SCAN+rVV10 is usually too narrow, so it needn't be nearer the real one than the gap without."], "structure": {"cell": {"a": 7.473, "c": 20.39}, "sites": [["Fr", "3a", 0, 0, 0], ["Pa", "3b", 0, 0, 0.5], ["Br", "18h", 0.1701, 0.8299, 0.4231]], "relaxed_in": "r²SCAN+rVV10", "starting_structure": "a guess, made by putting other elements into another crystal's structure, with its cell estimated from like compounds, by learned potentials and a fit to DFT's volumes"}, "values": {"r²SCAN_gap_without_the_coupling_eV": 2.18, "r²SCAN_gap_with_the_coupling_eV": 1.96, "valence_top_at": "zone-boundary point k = (0, 0, 1.5)", "conduction_bottom_at": "zone-boundary point k = (0, 0, 1.5)", "valence_spin_splitting_meV": 0, "valence_spin_splitting_coefficient_α_eV_Å": 0, "conduction_spin_splitting_meV": 0, "conduction_spin_splitting_coefficient_α_eV_Å": 0}, "ground_state": {"method": "r²SCAN+rVV10", "program": "dft", "energy_above_hull_meV_per_atom": 0, "magnetic_order": "none"}, "notes_on_the_results": {"notes": ["Without the coupling, the valence edge at the zone-boundary point k = (0, 0, 1.5) has three levels within 301 meV. With it, the second pair of levels there lies 118 meV lower than the first, and the third 452 meV lower. The closest fit to one threefold level has a split-off energy of 272 meV. That doesn't count as a value, since levels so far apart may be unrelated, and fit by chance.", "Without the coupling, the conduction edge isn't a threefold level that lies clear of the other bands, so it gets no split-off energy."]}, "run_times": {"this_property": ["r²SCAN single point, 2 runs (8 atoms): 15 s (3×3×3 k-mesh) and 33 s (5×5×5 k-mesh) on 4 vCPUs (Intel Xeon).", "r²SCAN single point with band energies, 2 runs (8 atoms, 3×3×3 k-mesh): 11 s (bands at 3 k-points) and 25 s (bands at 40 k-points) on 4 vCPUs (Intel Xeon).", "r²SCAN+SOC single point with band energies (8 atoms, 3×3×3 k-mesh, with a search for the band edges over many further k-points): 2.2 min on 16 vCPUs (Intel Xeon).", "Together these used 41 vCPU-minutes."]}}